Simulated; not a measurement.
{"formula": "MgGaAl4", "space_group": "Cmmm", "property": "electric field gradients and quadrupole couplings", "method": {"name": "r²SCAN", "program": "dft", "known_error": "In our tests on 74 crystals, 83 quadrupole couplings of various elements lay typically 10% from the measured ones, and within 25% four times in five, though small ones can be far off."}, "notes": ["The gradients are for atoms at rest. Vzz is the tensor's principal value of largest size. A coupling is the size of eQVzz/h, for the isotope's tabulated quadrupole moment Q (Stone, IAEA, INDC(NDS)-0833, 2021). A site's number counts its element's sites in the structure's order."], "caution": "Some of these results are doubtful; see the notes after them.", "structure": {"cell": {"a": 3.958, "b": 12.561, "c": 4.074}, "sites": [["Mg", "2a", 0, 0, 0], ["Ga", "2c", 0.5, 0, 0.5], ["Al", "4i", 0, 0.3292, 0], ["Al", "4j", 0, 0.1699, 0.5]], "relaxed_in": "r²SCAN", "starting_structure": "a calculated one from the Alexandria database"}, "values": {"sites": {"Mg": {"Vzz_1e21_V_per_m2": -0.35, "asymmetry": 0.23, "isotope": "25Mg", "quadrupole_coupling_size_MHz": 1.66, "highest_NQR_line_MHz": 0.493}, "Ga": {"Vzz_1e21_V_per_m2": 2.59, "asymmetry": 0.16, "isotope": "69Ga", "quadrupole_coupling_size_MHz": 10.7, "highest_NQR_line_MHz": 5.38}, "Al1": {"Vzz_1e21_V_per_m2": -0.54, "asymmetry": 0.66, "Vzz_axis": "along a", "isotope": "27Al", "quadrupole_coupling_size_MHz": 1.92, "highest_NQR_line_MHz": 0.537}, "Al2": {"Vzz_1e21_V_per_m2": -0.13, "asymmetry": 0.06, "Vzz_axis": "along c", "isotope": "27Al", "quadrupole_coupling_size_MHz": 0.471, "highest_NQR_line_MHz": 0.141}}}, "ground_state": {"method": "r²SCAN", "program": "dft", "energy_above_hull_meV_per_atom": 68, "magnetic_order": "none"}, "notes_on_the_results": {"notes": ["At Al2, a coarser mesh of k-points changes the gradient by 7%.", "By Löwdin's projections, Al1's p orbital along the axis of Vzz holds 0.75 electrons, and the two across it 0.70 each on average; Al2's p orbital along the axis of Vzz holds 0.75 electrons, and the two across it 0.71 each on average. These counts move charge from anions to cations, so they compare only between sites with like neighbours, and to about 0.03 electron. In our tests an imbalance of under 0.2 electron followed the gradient poorly.", "At Mg and Ga, a coarser mesh of k-points may change the gradient by up to a quarter, or by 0.04 × 10²¹ V/m² where it is small."]}, "run_times": {"this_property": ["r²SCAN single point with electric field gradients (6 atoms, 3,822 k-points): 9 s on 16 vCPUs (AMD EPYC).", "r²SCAN single point with electric field gradients (6 atoms, 1,920 k-points): 17 s on 4 vCPUs (AMD EPYC).", "r²SCAN single point (6 atoms, 864 k-points): 11 s on 4 vCPUs (AMD EPYC).", "Together these used 4.3 vCPU-minutes."]}}